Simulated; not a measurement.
{"formula": "PuNb2O8", "space_group": "C2/m", "property": "relaxed structure and formation energy", "method": {"name": "r²SCAN", "program": "dft", "known_error": "On compounds of Pa to Cm in our tests, with or without rVV10, it missed over 50 measured formation enthalpies by 0.07 to 0.08 eV per atom and 147 volumes by 2.2% on average."}, "notes": ["A learned potential took the relaxation's first steps, and DFT finished it. No distortion of lower symmetry was looked for, except any that an order of spins or orbitals brings, so the crystal may be unstable against one.", "The values with spin–orbit coupling rest on a further run, with no atom moved and the spins started along c. All the others leave it out. With Pa to Cm we haven't tested the coupling's effect on the formation energy against measurement, and it can differ much between functionals and between programs.", "The hull is built from a list of measured and predicted phases of these elements, in the same method. Most of those were relaxed by a learned potential and then loosely by DFT, which in a few left the potential's cell as it was.", "In our tests the cohesive energies of 22 transition metals missed by 0.4 eV per atom on average, and a compound carries its elements' errors in proportion.", "In our tests the cohesive energies of Th to Cm missed by up to 1 eV per atom.", "The density takes Pu's mass number as 244.", "A label such as O1 counts that element's sites, in the structure's order.", "Our list of phases has no other structure of this formula, so none was compared.", "A partly filled 5f shell has several states in r²SCAN, and a calculation can end in one that is up to 0.1 eV per atom above the lowest, with another gap and another ranking of the magnetic orders.", "The moments on plutonium are the spins alone, without the orbital moment, which opposes the spin and is usually as large or larger. The real moments on plutonium, and their order, may be quite different, or they may vanish.", "Plutonium has no stable isotope, so this crystal is radioactive.", "With spin–orbit coupling a gap in r²SCAN is usually too narrow, so it needn't be nearer the real one than the gap without.", "r²SCAN can choose the wrong magnetic order, or give one to a crystal that really has none."], "caution": "Some of these results are doubtful; see the notes after them.", "values": {"formation_energy_eV_per_atom": -2.794, "energy_above_hull_meV_per_atom": 23, "cohesive_energy_eV_per_atom": 6.32, "band_gap_eV": 1.57, "gap_is_direct": true, "least_direct_gap_eV": 1.57, "density_g_per_cm3": 6.73, "volume_Å3_per_atom": 12.51, "magnetic_order": "ferromagnetic", "kind_of_order_is_decided_in_this_method": false, "net_moment_μB_per_formula_unit": 2.0, "formation_energy_with_spin_orbit_eV_per_atom": -2.823, "band_gap_with_spin_orbit_eV": 1.38, "dimensions_of_bonding": 3, "is_polar": false, "nearest_neighbours_Å": {"Pu–O": 1.75, "Nb–O": 1.83}, "neighbours": {"Pu": "6 O (2 at 1.75 and 4 at 2.30 Å, the nearest two 180° apart)", "Nb": "6 O at 1.83 to 2.16 Å [1 more O at 2.71 Å]", "O1": "1 Pu at 1.75 Å", "O2": "2 Nb at 1.83 and 2.16 Å (104° apart)", "O3": "2 Nb at 1.97 and 2.08 Å (108° apart) and 1 Pu at 2.30 Å"}, "shortest_distances_of_other_pairs_Å": {"Nb–Nb": 3.16, "Pu–Nb": 3.58}, "lowest_mixture_of_other_formulas": [{"formula": "Nb2O5", "space_group": "C2/c", "share_of_atoms": 0.636, "formation_energy_eV_per_atom": -2.889, "structure_is_from": "the Materials Project"}, {"formula": "PuO2", "space_group": "Fm-3m", "share_of_atoms": 0.273, "formation_energy_eV_per_atom": -3.581, "structure_is_from": "the Materials Project"}, {"formula": "O2", "space_group": "C2/m", "share_of_atoms": 0.091, "formation_energy_eV_per_atom": -0.028, "structure_is_from": "the Materials Project"}], "energy_above_that_mixture_meV_per_atom": 23}, "structure": {"cell": {"a": 9.281, "b": 5.816, "c": 5.227, "beta": 102.67}, "sites": [["Pu", "2a", 0, 0, 0], ["Nb", "4i", 0.3304, 0, 0.504], ["O", "4i", 0.109, 0, 0.7656], ["O", "4i", 0.4463, 0, 0.2628], ["O", "8j", 0.1692, 0.2153, 0.2915]], "relaxed_in": "r²SCAN", "before_relaxation": {"source": "a calculated one from the Alexandria database", "space_group": "C2/m", "cell": {"a": 9.14, "b": 6.061, "c": 5.287, "beta": 103.03}, "sites": [["Pu", "2a", 0, 0, 0], ["Nb", "4i", 0.3288, 0, 0.5132], ["O", "4i", 0.1318, 0, 0.7932], ["O", "4i", 0.4414, 0, 0.2617], ["O", "8j", 0.161, 0.2085, 0.2993]]}}, "notes_on_the_results": {"notes": ["The lowest orders that were compared lie within 1 meV per magnetic atom of each other, so in this method the crystal would order only below about 10 K, if at all, unless other pairs of spins couple more strongly.", "Through its 6 O, Pu shares edges with 2 Nb, and corners with 4 Nb. Through its 6 O, Nb shares edges with 1 Pu and 3 Nb, and corners with 2 Pu.", "The formation energy is relative to distorted δ-Pu (not its usual form, antiferromagnetic in r²SCAN, unlike the real metal), bcc Nb and O₂ molecules.", "The magnetic order is undecided, since the lowest states are too close to rank with confidence.", "The gap depends on the order: in r²SCAN and on the same k-points, another state, with opposed spins and no net moment, has a gap that is 0.05 eV wider.", "The band gap is direct, at Γ. Both edges of the gap belong to the majority spin. The conduction bands are as low at the zone-boundary point k = (1, 0, 0), to within 0.01 eV. r²SCAN puts the filled 5f levels of plutonium too high and the empty ones too low, so the real gap may be much wider than r²SCAN's, as it was by 1.5 to 2 eV in our tests of three dioxides. Here k is in the reciprocal axes of the conventional cell."]}, "run_times": {"relaxation_and_ground_state": ["The learned potential PET-OMat, first guess at the structure, which DFT may not use (11 atoms): 9 s on 4 vCPUs (Intel Xeon).", "r²SCAN single point, 11 runs: from 10 s (11 atoms, 48 k-points, light settings) to 38 s (22 atoms, 24 k-points, spin-polarised, light settings) on 4 vCPUs (Intel Xeon), summing to 4.5 min.", "r²SCAN single point, 9 runs (spin-polarised): from 10 s (22 atoms, 25 k-points, light settings) to 2.0 min (22 atoms, 168 k-points) on 16 vCPUs (Intel Xeon), summing to 5.0 min.", "r²SCAN relaxation (11 atoms, 64 k-points, spin-polarised, 11 steps): 33 s on 16 vCPUs (Intel Xeon).", "r²SCAN single point with band energies, 2 runs (11 atoms, 336 k-points, spin-polarised): 14 s (bands at 29 k-points) and 32 s (bands at 145 k-points) on 16 vCPUs.", "r²SCAN single point with band energies (11 atoms, 48 k-points, bands at 15 k-points, spin-polarised): 26 s on 4 vCPUs (Intel Xeon).", "r²SCAN+SOC single point with band energies, 2 runs (11 atoms, 48 k-points): 35 s (bands at 15 k-points) and 86 s (with a search for the band edges over many further k-points) on 16 vCPUs (Intel Xeon).", "Together these used 2.6 vCPU-hours."]}}